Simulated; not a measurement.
{"formula": "RbNpVBr6", "space_group": "P-31c", "property": "refractive index and optical absorption", "method": {"name": "r²SCAN+U+rVV10 by independent particles, moved to HSE06's gap, without excitons, local fields, phonons or spin–orbit coupling", "program": "dft", "known_error": "We have no test on magnets, and in our tests on 54 other crystals with direct gaps over 1.2 eV, it missed the refractive index measured below the gap by 3% on average."}, "notes": ["Spin–orbit coupling, which is left out, splits a partly filled f shell, and may change the gap and this spectrum markedly.", "The onsets share the error of HSE06's gap. We have no test on such magnets, and in our tests on four magnetic dioxides of actinides HSE06 missed the measured gap by 0.3 eV on average.", "The remaining notes are on the crystal's structure and ground state.", "A partly filled 5f shell has several states in r²SCAN, and a calculation can end in one that is up to 0.1 eV per atom above the lowest, with another gap and another ranking of the magnetic orders.", "The ground state's moments on neptunium are the spins alone, without the orbital moments that spin–orbit coupling brings. The real moments on neptunium, and their order, may be quite different, or they may vanish.", "r²SCAN puts the filled 5f levels of neptunium too high and the empty ones too low, so the real gap may be much wider than r²SCAN's, as it was by 1.5 to 2 eV in our tests of three dioxides.", "With spin–orbit coupling a gap in r²SCAN+U+rVV10 is usually too narrow, so it needn't be nearer the real one than the gap without.", "r²SCAN+U+rVV10 can choose the wrong magnetic order, or give one to a crystal that really has none."], "caution": "Some of these results are doubtful; see the notes after them.", "values": {"refractive_index_at_long_wavelengths": 1.73, "electronic_permittivity": 3.0, "refractive_index_at_589_nm": 1.76, "refractive_index_at_589_nm_by_polarisation": {"across c": 1.78, "along c": 1.73}, "birefringence_at_long_wavelengths": 0.046, "birefringence_at_589_nm": 0.053, "abbe_number": 35, "onset_of_direct_absorption_at_1_per_μm_eV": 4.37, "onset_above_band_gap_eV": 0.63, "onset_of_direct_absorption_at_10_per_μm_eV": 4.98, "direct_absorption_at_589_nm_per_μm": 0, "efficiency_of_an_ideal_solar_cell_0.5_μm_thick_by_direct_absorption_percent": 0.1}, "structure": {"cell": {"a": 7.16, "c": 14.711}, "sites": [["Rb", "2b", 0, 0, 0], ["Np", "2c", "1/3", "2/3", 0.25], ["V", "2d", "2/3", "1/3", 0.25], ["Br", "12i", 0.0249, 0.3784, 0.6422]], "relaxed_in": "r²SCAN+U+rVV10 (U = 1 eV on V)", "starting_structure": "a calculated one from the Alexandria database"}, "ground_state": {"method": "r²SCAN+U+rVV10", "program": "dft", "energy_above_hull_meV_per_atom": 69, "magnetic_order": "antiferromagnetic"}, "notes_on_the_results": {"notes": ["Every transition is moved up by 1.84 eV, which makes the least direct gap 3.77 eV, as in HSE06. The band gap in HSE06 is 3.74 eV, and without phonons nothing is absorbed between the two.", "The transition across r²SCAN+U+rVV10's least direct gap is forbidden or nearly so: its Kane energy 2|p|²/m is under 0.01 eV. No transition at that point up to 3.0 eV higher has a mean Kane energy of 1 eV.", "Direct absorption that is under 1 per μm, but can still matter in a thick piece, begins at the least direct gap of 3.77 eV.", "Some polarisation reaches 1 per μm at 3.89 eV, but from 3.95 to 4.35 eV none does, and only at 4.89 eV do they all. By axis, it is first reached at 3.92 eV across c and 4.89 eV along c. In between, the strongest absorption falls back to 0.01 per μm, at 4.22 eV.", "Up to 11 eV, the mean ε₂, smoothed by 0.1 eV, has peaks of 1.5 at 5.2 eV, 0.59 at 6.2 eV, 4.4 at 8.5 eV and 4.2 at 9.9 eV.", "In a magnet one shift for all transitions is crude, and those within an ion's own shell, which colour many such crystals, are missing. Its magnetic order, with its orbitals, has less symmetry than the given structure, and so adds to any difference between polarisations. Domains, or warmth, would average that part out. With Np, spin–orbit coupling could lower the edge by anything from almost nothing to about 1.2 eV, and no value from this spectrum is corrected for that. If p, d or f levels of Np form a band edge, spin–orbit coupling mixes them, which can brighten a weak or forbidden transition, though not one that parity forbids, and can shrink the spread between polarisations. r²SCAN+U+rVV10 misplaces the f levels of Np, so the transitions from or to them are unreliable.", "The order of its spins splits polarisations that the given structure makes alike, so the spread of the onsets is unsure, and the birefringence may owe something to that order.", "A weaker band lies below the main absorption, and the onset at 1 per μm may be either's.", "The remaining notes are on the crystal's structure and ground state.", "In its magnetic order, a distortion strains the crystal by up to 1.2% and shifts atoms by up to 0.06 Å, which is averaged out in the structure that is given.", "The ground state's band edges weren't searched for again with spin–orbit coupling, so its gap with that may be too wide."]}, "run_times": {"this_property": ["HSE06 single point with band energies, 2 runs (36 atoms, 4 k-points, bands at 6 k-points, spin-polarised): 26 to 27 min each on 32 vCPUs (Intel Xeon).", "PBEsol+U single point, with its SCF unconverged (36 atoms, 2 k-points, spin-polarised): 3.2 min on 4 vCPUs (Intel Xeon).", "PBEsol+U single point, 2 runs (36 atoms, 2 k-points, spin-polarised): 70 s to 8.4 min each on 4 vCPUs (Intel Xeon).", "PBEsol+U search for the lowest filling of the orbitals (36 atoms, 2 k-points, spin-polarised, light settings): 4.0 min on 4 vCPUs (Intel Xeon).", "r²SCAN+U+rVV10 single point with independent-particle optics (36 atoms, 36 k-points, 288 empty bands, k·p interpolation between the k-points, spin-polarised): 54 min on 32 vCPUs (Intel Xeon).", "r²SCAN+U+rVV10 single point with independent-particle optics (36 atoms, 36 k-points, 1 k-point for the optics, 141 empty bands, spin-polarised): 6.9 min on 16 vCPUs (Intel Xeon).", "Together these used 61 vCPU-hours."]}}